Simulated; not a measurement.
{"material": "amorphous SiO₂/largely crystalline HfO₂ with an oxide layer of 75% Sr and 25% Ho", "family": "dipole layers between amorphous silica and largely crystalline hafnia", "design": {"dopant": "Sr", "codopant": "Ho", "share": 25}, "added_cations_1e14_per_cm2": {"Ho": 1.81, "Sr": 5.44}, "method": "Learned potentials made this structure. NEP89 quenched the two films, and PET-MAD relaxed them, and then, with every mass set to 25 u, melted the middle of the stack at 5000 K, held it at 3200 K for 4.5 ps, cooled it to 1400 K in 9 ps and then to 100 K, and relaxed it. r²SCAN in our DFT code at 500 eV (PAW, Γ point, dipole correction) then relaxed it for up to 12 steps, towards 0.12 eV/Å. Atoms tagged 0 stayed where the potentials put them, and those tagged 2 moved as one body. The undoped stacks' and crystalline oxides' values were calculated beforehand in our DFT code, with the same PAW files. A threshold shift is the vacuum step of a blank, which is the same stack with a layer of HfO₂, less this stack's. The learned potential is poor for open 4f shells, so it melted Y in place of Ho, and only the DFT relaxation tells the two apart. There Ho is trivalent, with its 4f electrons held in the core, so their levels are left out of the gap.", "check_against_measurements": "This method missed its check: for six elements, differences between mean shifts were 0.32 V off, where 0.25 was allowed and predicting no change gives 0.44. That supports a large change's direction, and not its size. The other quantities are unchecked. No measured shift was compared for Ho. Measured with Sr alone, in other stacks: the most negative of five caps of unknown dose (Kirsch et al., Applied Physics Letters, 2008), whose shifts were 0.25 to 0.6 V in size (Sivasubramani et al., VLSI Symposium 2007).", "limits": "There is no silicon channel, gate metal or fixed charge, and the layer was put at the interface by hand. The potentials have no explicit long-range electrostatics. PET-MAD's energies favour large dipoles more than r²SCAN's do, so it probably exaggerates differences between layers. The slab's free faces can set its gap. The melt's height is fixed by an assumed volume for each oxide, which the added thickness mostly repeats.", "note": "This is one small glass. Its step scatters from glass to glass by 0.6 to 1.2 V, depending on the layer, so only the mean of many is a prediction. A state's shares are as our DFT code divides it among the atoms, and another division would give other shares.", "caution": "Some of these results are doubtful; see the notes after them.", "zero_of_the_shifts": "The blank only adds HfO₂ to HfO₂, which should shift nothing, yet its vacuum step lies 0.26 ± 0.05 V from that of the stack with no layer, for an unknown cause. So the zero of these shifts is unsure by about that much, and those from the blank were mostly more negative than the measured ones.", "threshold_shift_of_all_cells_V": {"mean": -0.954, "standard_error": 0.081, "cells": 128, "mean_from_the_stack_with_no_layer": -0.689}, "r2SCAN": {"vacuum_step_hafnia_less_silica_eV": -0.164, "slab_gap_eV": 4.104, "highest_filled_state_shares": {"O": 0.95, "Si": 0.0, "Hf": 0.05, "Sr": 0.0, "Ho": 0.0}, "lowest_empty_state_shares": {"O": 0.67, "Si": 0.16, "Hf": 0.04, "Sr": 0.11, "Ho": 0.02}, "threshold_shift_V": -0.787, "largest_force_left_eV_per_angstrom": 0.114, "dopants": {"Ho": {"effective_coordination_number": 4.68, "oxygen_bond_angstrom": 2.23, "share_of_its_oxygens_on_Si": 0.62, "share_of_its_oxygens_on_Hf": 0.12}, "Sr": {"effective_coordination_number": 5.45, "oxygen_bond_angstrom": 2.551, "share_of_its_oxygens_on_Si": 0.55, "share_of_its_oxygens_on_Hf": 0.48}}, "Si_O_Si_bridges": 42, "oxygens_on_one_Si": 12, "O_O_bonds": 0}, "structure_from_the_learned_potentials": {"cell_angstrom": [10.5, 10.5, 29.0], "elements": "O O O O Si O O Si O O O Si O O Si O O Si O O O O O O O O O O Si O Si O Si O O Si O Si O O O O Si O Si O O Si O O Si Si Si O O Si O O O O O Si Si O Si Si O Si Si Si O O O O O O O O O O Hf Hf Hf Hf Hf O Hf O O Hf Hf O O O O O O O O Hf O O O Hf Hf O Hf O O Hf Hf O Hf O O Hf O O O O O O Hf O O Hf Hf Hf O O Hf Hf Hf O Hf O O O O O O O O O O O O O Sr O O O Ho Ho O Sr Sr Sr Sr Sr O", "tags": "01000010101100001000110010110110011101110110101010101000111111100011011021212121222121112212122222112212122111122221211112211211211122221111122111111111111111111", "positions_angstrom": [[1.927, 1.31, 7.636], [5.271, 8.652, 11.953], [3.949, 4.829, 5.865], [0.362, 1.265, 5.515], [1.901, 1.433, 6.004], [4.692, 8.739, 5.381], [2.989, 4.732, 16.325], [2.369, 4.428, 5.995], [0.207, 8.057, 10.028], [0.579, 6.617, 7.439], [9.924, 5.59, 14.637], [2.583, 5.748, 12.082], [9.398, 4.539, 7.216], [5.057, 4.369, 8.066], [8.849, 8.543, 6.061], [2.846, 0.21, 5.489], [10.239, 8.145, 13.808], [0.757, 1.27, 8.753], [10.086, 7.746, 5.34], [2.122, 8.178, 5.86], [8.035, 9.246, 12.588], [8.753, 6.823, 9.967], [7.41, 8.107, 5.428], [7.438, 3.297, 8.441], [5.34, 2.346, 9.613], [5.612, 6.641, 6.675], [9.82, 6.197, 12.094], [4.764, 5.947, 14.752], [5.364, 5.053, 6.635], [0.5, 2.16, 13.003], [1.309, 9.324, 10.452], [6.166, 9.104, 7.499], [8.04, 3.655, 6.964], [9.158, 1.01, 11.681], [1.548, 6.149, 10.919], [9.12, 8.202, 9.231], [9.86, 1.13, 7.948], [8.701, 8.708, 14.098], [4.529, 1.352, 11.931], [0.667, 2.0, 10.203], [2.357, 2.89, 5.442], [4.871, 7.876, 9.496], [4.194, 8.001, 10.985], [6.804, 4.389, 6.154], [0.282, 1.314, 11.686], [1.598, 4.3, 7.451], [3.934, 6.567, 11.699], [5.981, 8.136, 6.191], [6.773, 0.558, 11.133], [1.528, 5.65, 5.24], [5.325, 1.085, 10.566], [9.491, 1.085, 6.361], [6.056, 3.751, 9.247], [8.904, 10.156, 5.909], [3.611, 9.394, 7.687], [0.962, 7.053, 5.922], [0.879, 10.266, 11.699], [8.509, 9.518, 9.938], [10.447, 5.07, 9.512], [1.066, 10.187, 9.15], [6.218, 4.496, 10.668], [8.164, 10.296, 11.323], [4.493, 4.624, 15.614], [8.875, 8.168, 7.635], [4.966, 9.235, 8.578], [0.256, 5.11, 7.954], [3.047, 4.276, 12.435], [10.431, 6.321, 10.569], [3.306, 9.262, 6.088], [0.036, 6.564, 13.545], [4.836, 10.421, 9.606], [8.444, 2.309, 6.141], [2.552, 6.64, 23.698], [2.566, 0.277, 20.144], [2.547, 1.391, 23.7], [2.56, 2.806, 19.779], [6.049, 9.08, 23.756], [5.99, 4.341, 16.348], [4.296, 1.43, 21.746], [9.608, 8.021, 19.566], [9.55, 5.269, 22.226], [4.3, 2.684, 23.33], [0.801, 7.932, 23.328], [7.82, 5.353, 15.325], [7.798, 7.933, 23.328], [5.964, 2.769, 19.915], [0.898, 1.529, 19.549], [7.181, 0.559, 17.868], [7.799, 1.433, 21.745], [0.8, 2.682, 23.329], [4.259, 1.69, 19.624], [2.55, 9.081, 23.76], [4.223, 3.26, 14.727], [0.801, 4.154, 21.94], [0.796, 1.432, 21.744], [2.55, 3.832, 23.758], [9.548, 6.637, 23.698], [7.797, 6.682, 21.743], [0.845, 5.532, 18.0], [0.808, 6.954, 19.482], [6.048, 6.639, 23.698], [9.55, 3.828, 23.751], [7.8, 5.683, 17.814], [2.552, 0.019, 22.231], [7.626, 1.507, 19.6], [6.049, 1.39, 23.7], [6.049, 5.269, 22.227], [4.361, 3.016, 18.009], [9.511, 0.709, 19.91], [7.86, 6.989, 19.495], [4.306, 6.937, 19.681], [7.799, 9.406, 21.94], [6.05, 0.019, 22.23], [9.55, 9.077, 23.751], [6.05, 3.831, 23.755], [9.555, 4.417, 18.053], [4.297, 6.68, 21.741], [0.524, 3.035, 18.275], [7.815, 7.375, 14.449], [4.28, 8.262, 17.981], [6.179, 5.536, 20.074], [4.299, 4.154, 21.941], [4.299, 7.931, 23.328], [4.538, 9.834, 15.082], [2.523, 5.533, 20.048], [7.8, 2.684, 23.329], [2.596, 9.476, 18.524], [6.092, 4.27, 18.496], [4.3, 9.404, 21.941], [2.566, 8.071, 19.985], [2.585, 4.335, 18.372], [5.972, 9.436, 18.478], [9.551, 0.019, 22.228], [0.803, 9.405, 21.942], [2.55, 5.268, 22.228], [7.799, 4.155, 21.939], [6.007, 0.208, 20.129], [1.269, 8.171, 17.77], [8.047, 3.214, 18.684], [4.264, 0.282, 18.132], [7.19, 4.549, 13.679], [9.55, 1.387, 23.701], [0.798, 6.68, 21.744], [9.515, 5.462, 19.945], [6.025, 8.046, 19.96], [8.922, 3.874, 16.131], [1.689, 6.314, 13.446], [4.374, 5.511, 18.303], [7.043, 6.447, 11.951], [6.427, 1.7, 13.933], [7.509, 8.319, 17.937], [1.16, 0.336, 18.003], [5.325, 3.361, 12.848], [5.558, 10.292, 13.352], [8.739, 9.983, 15.042], [3.482, 7.715, 15.617], [1.688, 3.775, 14.4], [5.228, 1.491, 16.186], [9.548, 9.559, 17.548], [8.708, 1.991, 14.352], [2.738, 8.723, 10.797]]}, "structure_after_r2SCAN": {"cell_angstrom": [10.5, 10.5, 29.0], "elements": "O O O O Si O O Si O O O Si O O Si O O Si O O O O O O O O O O Si O Si O Si O O Si O Si O O O O Si O Si O O Si O O Si Si Si O O Si O O O O O Si Si O Si Si O Si Si Si O O O O O O O O O O Hf Hf Hf Hf Hf O Hf O O Hf Hf O O O O O O O O Hf O O O Hf Hf O Hf O O Hf Hf O Hf O O Hf O O O O O O Hf O O Hf Hf Hf O O Hf Hf Hf O Hf O O O O O O O O O O O O O Sr O O O Ho Ho O Sr Sr Sr Sr Sr O", "tags": "01000010101100001000110010110110011101110110101010101000111111100011011021212121222121112212122222112212122111122221211112211211211122221111122111111111111111111", "positions_angstrom": [[1.927, 1.31, 7.636], [5.262, 8.725, 11.94], [3.949, 4.829, 5.865], [0.362, 1.265, 5.515], [1.901, 1.433, 6.004], [4.692, 8.739, 5.381], [3.123, 5.052, 16.033], [2.369, 4.428, 5.995], [0.22, 8.083, 10.028], [0.579, 6.617, 7.439], [10.029, 5.791, 14.647], [2.623, 5.755, 11.95], [9.398, 4.539, 7.216], [5.057, 4.369, 8.066], [8.849, 8.543, 6.061], [2.846, 0.21, 5.489], [10.334, 8.254, 13.578], [0.757, 1.27, 8.753], [10.086, 7.746, 5.34], [2.122, 8.178, 5.86], [8.083, 9.328, 12.428], [8.771, 6.861, 9.961], [7.41, 8.107, 5.428], [7.438, 3.297, 8.441], [5.297, 2.413, 9.663], [5.612, 6.641, 6.675], [9.885, 6.164, 12.064], [4.884, 6.196, 14.423], [5.364, 5.053, 6.635], [0.55, 2.223, 12.949], [1.318, 9.348, 10.446], [6.166, 9.104, 7.499], [8.04, 3.655, 6.964], [9.21, 1.101, 11.562], [1.586, 6.174, 10.79], [9.151, 8.232, 9.223], [9.86, 1.13, 7.948], [8.805, 8.815, 13.904], [4.577, 1.306, 11.937], [0.743, 2.042, 10.169], [2.357, 2.89, 5.442], [4.905, 7.897, 9.499], [4.205, 8.049, 10.977], [6.804, 4.389, 6.154], [0.334, 1.37, 11.643], [1.598, 4.3, 7.451], [3.973, 6.586, 11.605], [5.981, 8.136, 6.191], [6.821, 0.63, 10.996], [1.528, 5.65, 5.24], [5.321, 1.097, 10.542], [9.491, 1.085, 6.361], [6.063, 3.772, 9.24], [8.904, 10.156, 5.909], [3.611, 9.394, 7.687], [0.962, 7.053, 5.922], [0.92, 10.321, 11.679], [8.565, 9.596, 9.831], [10.414, 5.06, 9.501], [1.045, 10.188, 9.133], [6.255, 4.554, 10.628], [8.216, 10.398, 11.194], [4.612, 4.899, 15.315], [8.875, 8.168, 7.635], [4.966, 9.235, 8.578], [0.256, 5.11, 7.954], [3.076, 4.275, 12.26], [10.447, 6.325, 10.54], [3.306, 9.262, 6.088], [0.126, 6.649, 13.461], [4.84, 10.463, 9.549], [8.444, 2.309, 6.141], [2.657, 6.99, 23.372], [2.66, 0.61, 19.812], [2.653, 1.741, 23.375], [2.656, 3.138, 19.477], [6.154, 9.43, 23.43], [6.078, 4.631, 16.1], [4.402, 1.78, 21.42], [9.726, 8.35, 19.24], [9.655, 5.619, 21.9], [4.405, 3.034, 23.004], [0.906, 8.282, 23.002], [7.896, 5.511, 15.169], [7.904, 8.283, 23.002], [6.061, 3.083, 19.615], [1.006, 1.849, 19.227], [7.298, 0.904, 17.534], [7.904, 1.783, 21.42], [0.905, 3.032, 23.003], [4.355, 2.009, 19.319], [2.655, 9.431, 23.434], [4.354, 3.488, 14.511], [0.906, 4.504, 21.614], [0.901, 1.782, 21.418], [2.655, 4.182, 23.432], [9.653, 6.987, 23.372], [7.902, 7.032, 21.417], [0.968, 5.846, 17.698], [0.927, 7.286, 19.167], [6.153, 6.989, 23.372], [9.655, 4.178, 23.425], [7.93, 5.99, 17.454], [2.657, 0.369, 21.905], [7.74, 1.828, 19.292], [6.154, 1.74, 23.375], [6.154, 5.619, 21.901], [4.46, 3.335, 17.721], [9.623, 1.024, 19.579], [7.97, 7.321, 19.172], [4.415, 7.278, 19.369], [7.904, 9.756, 21.614], [6.155, 0.369, 21.904], [9.655, 9.427, 23.426], [6.155, 4.181, 23.429], [9.681, 4.726, 17.768], [4.402, 7.03, 21.415], [0.639, 3.344, 17.946], [7.901, 7.508, 14.26], [4.386, 8.569, 17.682], [6.306, 5.884, 19.749], [4.404, 4.504, 21.615], [4.404, 8.281, 23.002], [4.734, 10.008, 15.022], [2.633, 5.881, 19.733], [7.905, 3.034, 23.003], [2.706, 9.805, 18.194], [6.203, 4.574, 18.233], [4.405, 9.754, 21.616], [2.664, 8.419, 19.665], [2.698, 4.66, 18.091], [6.08, 9.75, 18.135], [9.656, 0.369, 21.902], [0.908, 9.755, 21.616], [2.655, 5.618, 21.902], [7.904, 4.505, 21.613], [6.122, 0.535, 19.792], [1.401, 8.48, 17.428], [8.184, 3.578, 18.5], [4.367, 0.599, 17.83], [7.25, 4.652, 13.522], [9.655, 1.737, 23.375], [0.904, 7.03, 21.418], [9.625, 5.807, 19.617], [6.14, 8.389, 19.632], [8.949, 3.985, 15.928], [1.761, 6.35, 13.314], [4.487, 5.831, 18.016], [6.976, 6.545, 11.94], [6.536, 1.821, 13.739], [7.622, 8.633, 17.615], [1.284, 0.681, 17.658], [5.453, 3.409, 12.66], [5.748, 10.354, 13.301], [8.837, 10.112, 14.816], [3.529, 7.887, 15.426], [1.824, 3.809, 14.289], [5.372, 1.782, 15.957], [9.678, 9.867, 17.267], [8.795, 2.167, 14.241], [2.751, 8.756, 10.768]]}, "notes_on_the_results": {"known_limit": "Where our DFT code holds a lanthanide's 4f shell in the core, it uses pslibrary's PAW files with an added f projector. That projector was set by agreement with VASP, so a repeat in VASP isn't wholly independent. "}, "run_times": ["melt and quench of 2 cells with the learned potential PET-MAD, 64 runs (161 atoms): 2,515 to 6,656 s each on 4 vCPUs (AMD EPYC, Intel Xeon).", "r²SCAN relaxation in our DFT code, 128 runs (161 atoms): 128 to 1,848 s each on 16 vCPUs (AMD EPYC, Intel Xeon).", "HSE06 single point in our DFT code, 4 runs (161 atoms): 502 to 836 s each on 16 vCPUs (AMD EPYC, Intel Xeon)."]}